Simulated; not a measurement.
{"formula": "La2NiO4", "space_group": "I4/mmm", "property": "altermagnetism and spin splitting", "method": {"name": "r²SCAN+U (U = 2.4 eV on Ni)", "program": "dft", "known_error": "Its classing of a given order agreed with a second analysis for all 137 antiferromagnets in our tests, so it is as sure as the calculated order and structure."}, "notes": ["In the calculated order, spins are opposed in all of the Ni–Ni pairs at 3.89 Å and in none at 5.50 Å. The real crystal's pattern can be another.", "The remaining notes are on the crystal's structure and ground state.", "A measured crystal that otherwise matches it is reported with a distortion to a lower symmetry, which the calculated one lacks.", "A real form can lie above another if it is made at high pressure or temperature. DFT can also misrank two forms, as r²SCAN puts rutile above anatase, and hcp Co above bcc.", "In our tests on oxides of divalent Mn or Ni, the gap in r²SCAN with a U was mostly too narrow, by up to 1.8 eV.", "r²SCAN+U can choose the wrong magnetic order, or give one to a crystal that really has none."], "caution": "The crystal's structure or ground state is in some doubt; see the notes after the results.", "values": {"is_altermagnet": false, "largest_spin_moment_within_a_sphere_μB": 1.6}, "measured": ["Measured on La2NiO4 (phase not stated): ordered moment 1.68 μB (for Ni, neutron diffraction)."], "structure": {"cell": {"a": 3.887, "c": 12.509}, "sites": [["La", "4e", 0, 0, 0.3637], ["Ni", "2a", 0, 0, 0], ["O", "4c", 0, 0.5, 0], ["O", "4e", 0, 0, 0.1776]], "relaxed_in": "r²SCAN+U (U = 2.4 eV on Ni)", "starting_structure": "a calculated one from the Materials Project"}, "ground_state": {"method": "r²SCAN+U", "program": "dft", "energy_above_hull_meV_per_atom": 16, "magnetic_order": "antiferromagnetic"}, "notes_on_the_results": {"notes": ["It isn't an altermagnet, since a translation takes one spin's atoms to the other's, which makes the two spins' bands the same at every k-point. None of the orders that were searched is one.", "The remaining notes are on the crystal's structure and ground state.", "Another structure of this formula, a measured one (COD 1006044) in space group Cmce, lies 6 meV per atom below the crystal."]}}